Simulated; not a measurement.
{"formula": "Cu7Zn2Al2", "space_group": "Imm2", "property": "optical response and colour of a metal", "method": {"name": "r²SCAN", "program": "dft", "known_error": "In our tests on 21 metals, its reflectance near 633 nm missed the measured one by 4 percentage points in the median, but by 19 to 28 in copper, TiN and AuAl₂, and in an earlier test by 38 in VN."}, "notes": ["The spectrum is that of independent particles, without local fields or spin–orbit coupling. The free electrons' damping isn't calculated, but taken as 0.1 eV. The transitions between bands are smeared by 0.1 eV, and their lifetimes, which would smooth peaks and dips, are left out.", "A reflectance is a flat surface's at normal incidence, and the colour is that of its mirror reflection in daylight. They and ε are means over polarisations. The film is free-standing and has that mean ε, and the sunlight is AM1.5G. The sphere is far smaller than the wavelength, and a value for a range is a mean over photon energy.", "r²SCAN puts the filled d bands of Cu too high, so any transitions from them begin too low, in a true metal by some tenths of an eV.", "The lowest plasmon is taken as the first energy at which ε₁ rises through zero with an ε₂ under 2, or under 5 if that zero is sharp. The strongest peak of energy loss can lie far higher. Over 8 eV ε₁ often grazes zero, so the plasmon can be many eV wide, and another zero could have counted. Its energy hasn't been tested against measurement."], "structure": {"cell": {"a": 4.087, "b": 10.071, "c": 6.822}, "sites": [["Cu", "2a", 0, 0, 0], ["Cu", "4d", 0, 0.1336, 0.3168], ["Cu", "4d", 0, 0.3564, 0.6109], ["Cu", "4d", 0, 0.3764, 0.2588], ["Zn", "2a", 0, 0, 0.6402], ["Zn", "2b", 0, 0.5, 0.918], ["Al", "4d", 0, 0.2381, 0.9405]], "relaxed_in": "r²SCAN", "starting_structure": "a calculated one from the Alexandria database"}, "values": {"unscreened_plasma_energy_of_free_electrons_eV": 6.63, "least_unscreened_plasma_energy_over_polarisations_eV": 5.6, "polarisation_of_plasmon_and_onset": "along a", "lowest_plasmon_eV": 14.73, "interband_onset_eV": null, "reflectance_percent": {"450 nm": 54, "550 nm": 61, "633 nm": 68, "650 nm": 68}, "permittivity_at_633_nm": {"ε1": -11, "ε2": 16}, "interband_ε2": {"0.5 eV": 70, "0.75 eV": 47, "1 eV": 32, "1.25 eV": 24, "1.5 eV": 17, "2 eV": 14, "3 eV": 13, "5 eV": 5.8}, "plasmonic_quality_−ε1/ε2_at_633_nm": 0.72, "colour_CIELAB": {"L*": 83, "a*": 3, "b*": 8, "C*": 8}, "sunlight_absorbed_by_an_opaque_piece_percent": 29, "daylight_through_a_10_nm_film_percent": 30, "width_of_hyperbolic_range_eV": 0.0, "absorption_of_a_small_sphere_in_water_um2_per_um3": {"400 to 700 nm": 19, "700 to 1350 nm": 3.8}, "mean_interband_ε2_from_800_to_2500_nm": 35}, "ground_state": {"method": "r²SCAN", "program": "dft", "energy_above_hull_meV_per_atom": 78, "magnetic_order": "none"}, "notes_on_the_results": {"notes": ["The free electrons' plasma energy is 6.63 eV (7.6 along a, 6.6 along b and 5.6 along c). The plasmon is given for light polarised along a, where the crystal conducts best. With the transitions between bands, the lowest plasmon lies at 14.73 eV, where that polarisation's ε₁ rises through zero and ε₂, with the free electrons' part, is 0.95.", "For light polarised along a, the ε₂ of the transitions between bands is already over 1 at 0.3 eV, the lowest energy that is looked at, so no onset is given. A clear window, in which it stays under 1 just above the plasmon, is looked for only where the plasmon lies under 5 eV.", "At 633 nm, by axis, ε is −12 + 11i along a, −5.9 + 20i along b and −16 + 16i along c. Depending on the polarisation, it reflects 71% along a, 60% along b and 73% along c, a contrast of 13 points.", "The absorption of a small sphere of it in water has no strong, clear peak between 0.5 and 5 eV, but rises to 93 μm² per μm³ by 5 eV. The sphere's plasmon needs ε₁ near −3.5 and a small ε₂."]}, "run_times": {"this_property": ["r²SCAN single point with independent-particle optics (11 atoms, 540 k-points, 270-point k-mesh for the optics, 129 bands, k·p interpolation between the k-points): 3.4 min on 4 vCPUs (Intel Xeon)."]}}